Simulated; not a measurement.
{"formula": "AgMgCr4Se8", "space_group": "F-43m", "property": "lattice thermal conductivity", "of": {"temperature_K": 300}, "method": {"name": "the phonons' Boltzmann equation with three-phonon, four-phonon and isotope scattering but none by electrons or spins, and wave-like tunnelling between branches, on forces from r²SCAN", "program": "The DFT code, phono3py 4.13 and FourPhonon 1.3, with our own scripts for the force constants", "known_error": "In our test on six metals, against the lattice's part in published calculations that have the electrons' scattering, three came within 15% and three were about 2 to 4 times too high, and four carbides and nitrides that we checked for their high values were 4 to 9 times too high."}, "notes": ["The crystal is taken as perfectly ordered, and any mixing of its elements on one kind of site, as in a solid solution, would usually lower the conductivity, and greatly if their masses differ widely.", "The conductivity is a mean over directions, for the perfect lattice as it is at 0 K, whether or not that survives to this temperature.", "The force constants were fitted to the forces in 56 randomly displaced supercells, without the long-range forces of Born charges, which need a gap.", "The forces are those of the ferromagnetic state that was calculated, at 0 K. Heat that the spins carry is left out, and so is their scattering of phonons. That scattering would lower the lattice's part, above all where the spins are disordered.", "In r²SCAN the crystal has no gap, or one of under 0.1 eV. Heat that electrons carry, which is most of a good metal's, is left out, and so is their scattering of phonons. In our test, InAs, InSb and black phosphorus, whose calculated gaps are under 0.1 eV, came within 13% of their measured conductivities. Cu, TiC and θ-TaN came within 15% of the lattice's part in published calculations that have that scattering, but W was 4 times as high. Al was about 2 to 3.5 times as high as published even without it. TiN, HfN, TaC and NbC, which were checked for their high values, were 4 to 9 times as high as published lattice parts.", "The strongest bonds set the cubic forces' share, which says little of a loosely held atom.", "The carriers' medians are weighted by the heat that each mode carries, and that of the free path needn't be the product of the other two. These medians follow whichever modes still carry the heat, so more scattering can raise them.", "Branches are counted from the lowest at each wavevector.", "The phonons' mesh has 729 wavevectors, and a listed mode's share of the heat is that of all its equivalent wavevectors together. The modes nearest Γ also stand for the longer waves that the mesh misses, so their shares, and those of the lowest frequencies, depend on the mesh.", "Tunnelling between branches is in the conductivity, and is left out of the shares of the heat and of the medians.", "An element's sites are numbered in the order in which the structure lists them.", "The heat capacity and the diffusivity too are the vibrations' alone.", "The supercells' electrons are smeared by 0.2 eV, which weakens any anomaly that comes from the Fermi surface.", "Wavevectors q are in the reciprocal axes of the conventional cell.", "The remaining notes are on the crystal's structure and ground state.", "Without a U, r²SCAN can turn an insulating sulfide or selenide with moments into a metal, as r²SCAN did GaV₄S₈ in our tests, though most such metals had no gap in HSE06 either.", "r²SCAN can give a metal moments that are too large, or that the real one lacks, and can choose the wrong order."], "caution": "Some of these results are doubtful; see the notes after them.", "values": {"conductivity_W_per_m_K": 5.4, "isotopically_pure_conductivity_W_per_m_K": 5.5, "conductivity_in_100_nm_grains_W_per_m_K": 2.6, "frequency_below_which_heat_is_carried_in_100_nm_grains_cm-1": {"50%": 44, "90%": 120}, "percent_of_heat_by_the_lowest_three_branches_in_100_nm_grains": 74, "lattice_thermal_diffusivity_mm2_per_s": 3.0, "isochoric_heat_capacity_MJ_per_m3_K": 1.78, "heat_carriers": {"median_free_path_nm": 120, "median_speed_km_per_s": 2.0, "median_lifetime_ps": 42, "percent_of_heat_capacity_that_carries_half_the_heat": 0.62}, "frequency_below_which_heat_is_carried_cm-1": {"50%": 32, "90%": 86}, "percent_of_heat_by_frequency_cm-1": {"0 to 20": 19, "20 to 40": 42, "40 to 60": 22, "60 to 80": 6, "80 to 100": 4, "100 to 120": 2, "over 120": 5}, "percent_of_heat_by_branch": {"1": 27, "2": 34, "3": 25, "4": 1, "5": 1, "6": 1, "7 to 42": 10}, "modes_that_carry_the_most_heat": [{"branch": 3, "at": "q = (1/9, 1/9, 1/9)", "equivalent_wavevectors": 8, "frequency_cm-1": 26, "speed_km_per_s": 4.3, "lifetime_ps": 82, "percent_of_heat": 7.9}, {"branch": 1, "at": "q = (2/9, 0, 0)", "equivalent_wavevectors": 6, "frequency_cm-1": 15, "speed_km_per_s": 2.1, "lifetime_ps": 280, "percent_of_heat": 4.3}, {"branch": 2, "at": "q = (2/9, 0, 0)", "equivalent_wavevectors": 6, "frequency_cm-1": 15, "speed_km_per_s": 2.1, "lifetime_ps": 280, "percent_of_heat": 4.3}, {"branch": 1, "at": "q = (1/9, 1/9, 1/9)", "equivalent_wavevectors": 8, "frequency_cm-1": 11, "speed_km_per_s": 1.8, "lifetime_ps": 260, "percent_of_heat": 4.3}, {"branch": 2, "at": "q = (1/9, 1/9, 1/9)", "equivalent_wavevectors": 8, "frequency_cm-1": 11, "speed_km_per_s": 1.8, "lifetime_ps": 260, "percent_of_heat": 4.3}, {"branch": 3, "at": "q = (1/3, 1/9, 1/9)", "equivalent_wavevectors": 24, "frequency_cm-1": 48, "speed_km_per_s": 3.8, "lifetime_ps": 27, "percent_of_heat": 4.2}, {"branch": 2, "at": "q = (1/3, 1/9, 1/9)", "equivalent_wavevectors": 24, "frequency_cm-1": 23, "speed_km_per_s": 1.9, "lifetime_ps": 97, "percent_of_heat": 3.9}, {"branch": 1, "at": "q = (1/3, 1/9, 1/9)", "equivalent_wavevectors": 24, "frequency_cm-1": 22, "speed_km_per_s": 2.1, "lifetime_ps": 78, "percent_of_heat": 3.7}], "heat_capacity_weighted_anharmonic_linewidth_percent_of_frequency": 1.1, "cubic_forces_at_classical_thermal_displacements_percent_of_harmonic": 19, "four_phonon_percent_of_heat_carrying_phonons_scattering": 8, "tunnelling_percent_of_conductivity": 3}, "structure": {"cell": {"a": 10.701}, "sites": [["Ag", "4a", 0, 0, 0], ["Mg", "4c", 0.25, 0.25, 0.25], ["Cr", "16e", 0.6256, 0.6256, 0.6256], ["Se", "16e", 0.3874, 0.3874, 0.3874], ["Se", "16e", 0.8615, 0.8615, 0.8615]], "relaxed_in": "r²SCAN", "starting_structure": "a guess, made by putting other elements into another crystal's structure, and relaxing or resizing it with learned potentials"}, "ground_state": {"method": "r²SCAN", "program": "dft", "energy_above_hull_meV_per_atom": 7, "magnetic_order": "ferromagnetic"}, "notes_on_the_results": {"notes": ["Its phonons live so long that scattering by electrons, which is left out, may well dominate. So the conductivity may be several times too high, and fall too fast with temperature.", "The conductivity would be 8% higher without four-phonon scattering, and unchanged in the relaxation-time approximation.", "Our own correction for the longest sound waves, which phono3py's mesh samples poorly, gives 14% of the conductivity.", "The grains' walls are taken to scatter every phonon. The conductivity in grains includes 0.14 W/(m K) of tunnelling, which was calculated again with the walls' scattering added to the modes' widths.", "By the fitted force constants, the lowest optical mode at Γ is 77 cm⁻¹, with 61% of its kinetic energy on Ag and 31% on Se (19% on Se2 and 12% on Se1); and the lowest mode of the waves that double the cell, at L, is 40 cm⁻¹, moving the atoms mostly across the wavevector, with 65% of its kinetic energy on Se (35% on Se2 and 30% on Se1), 21% on Cr and 12% on Ag. A mode can be low because its atoms are heavy, so these shares needn't show which atom is held most loosely.", "A separate calculation of its harmonic spectrum, by frozen waves, found no imaginary mode at its own wavevectors.", "The remaining notes are on the crystal's structure and ground state.", "The ground state's Fermi level lies about 0.3 eV below a gap of about 0.9 eV, with 1 hole between them for every 14 atoms."]}, "run_times": {"this_property": ["Drawing of randomly displaced supercells: 1 s on 4 vCPUs (Intel Xeon).", "r²SCAN single point, 60 runs (spin-polarised): from 51 s (42 atoms, 24 k-points) to 3.2 min (70 atoms, 30 k-points) on 16 vCPUs (AMD EPYC), summing to 1.8 h.", "phono3py and FourPhonon, phonon Boltzmann transport with three-phonon scattering and randomly sampled four-phonon processes, after a fit of force constants to given forces (14 atoms, 729 three-phonon q-points): 1.9 min on 16 vCPUs (AMD EPYC).", "Together these used 29 vCPU-hours."]}}